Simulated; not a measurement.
{"formula": "Sr2Ag3InGa4", "space_group": "P-4m2", "property": "orbital make-up of the electronic states", "method": {"name": "r²SCAN, with Löwdin's projections of the states", "program": "our DFT code", "known_error": "In our tests on 61 crystals, our DFT code and VASP agreed within 0.05 eV on a centre and 1 point on a share nine times in ten, but another choice of orbitals often changes a share by 10 to 60% of itself, and typically moves a centre by 0.1 eV, or by 0.3 for an early metal's d and 0.7 for a metal's p."}, "notes": ["Our DFT code projects the states on free atoms' orbitals, made orthogonal by Löwdin's method, and our own script averages over energy, so counts and shares are approximate.", "A shell's centre is the mean energy of the middle 80% of its filled states, over all its element's atoms, and its marks are the means around their 10% and 90% points. Its count includes its share of the bonds, so a formally empty shell has one too.", "Energies are from the Fermi level, and states are counted down to −12 eV, or −17 for In 5s, In 5p, Ga 4s and Ga 4p. A shell may have gaps between its marks, so its centre is a mean and needn't be a level. Weight in a distant band can pull a mark far out, and the centre too.", "Densities of states are of both spins, and are converged to about 5%, except beside narrow peaks and in dips. Those at the Fermi level are averaged over about 0.1 eV, so beside a steep edge they take in its tail.", "The rest of the states lies in shells that aren't named, such as most elements' outer s, or in no orbital, as between the atoms. Most metals' empty p shells aren't projected on, so their neighbours' counts and shares take in part of that weight.", "The empty d shell of Sr is projected on for the shares, and not for the counts.", "The d shell of Sr is wide enough to take in part of the neighbours' states, so its weight at the Fermi level can be too high.", "These states are calculated without spin–orbit coupling, which would split In 5p."], "structure": {"cell": {"a": 4.458, "c": 11.248}, "sites": [["Sr", "2g", 0, 0.5, 0.256], ["Ag", "1a", 0, 0, 0], ["Ag", "2g", 0, 0.5, 0.6276], ["In", "1b", 0.5, 0.5, 0], ["Ga", "1c", 0.5, 0.5, 0.5], ["Ga", "1d", 0, 0, 0.5], ["Ga", "2g", 0, 0.5, 0.8572]], "relaxed_in": "r²SCAN", "starting_structure": "a calculated one from the Alexandria database"}, "values": {"filled_shells": {"Ag 4d": {"electrons_per_atom": 9.7, "centre_eV": -5.24, "lower_mark_eV": -6.0, "upper_mark_eV": -4.3}, "In 5s": {"electrons_per_atom": 1.1, "centre_eV": -6.02, "lower_mark_eV": -8.8, "upper_mark_eV": -2.2}, "In 5p": {"electrons_per_atom": 2.3, "centre_eV": -3.28, "lower_mark_eV": -7.4, "upper_mark_eV": -0.6}, "Ga 4s": {"electrons_per_atom": 1.4, "centre_eV": -6.12, "lower_mark_eV": -8.5, "upper_mark_eV": -1.8}, "Ga 4p": {"electrons_per_atom": 2.5, "centre_eV": -2.41, "lower_mark_eV": -6.3, "upper_mark_eV": -0.3}}, "states_at_the_fermi_level_per_eV_per_atom": 0.42, "mean_states_per_eV_per_atom_in_ranges_from_the_fermi_level": {"−1.5 to 0 eV": 0.44, "−0.3 to 0 eV": 0.44, "0 to 0.3 eV": 0.39, "0 to 1.5 eV": 0.34}, "shares_at_the_fermi_level_percent": {"Ga 4p": 53, "Sr 4d": 23, "In 5p": 6, "Ag 4d": 5, "Ga 4s": 5, "the rest": 7}, "states_at_the_fermi_level_per_eV_per_atom_of_its_element": {"Sr 4d": 0.47, "Ag 4d": 0.075, "In 5s": 0.021, "In 5p": 0.27, "Ga 4s": 0.051, "Ga 4p": 0.55}}, "ground_state": {"method": "r²SCAN", "program": "our DFT code", "energy_above_hull_meV_per_atom": 40, "magnetic_order": "none"}, "notes_on_the_results": {"notes": ["Within 1.5 eV of the Fermi level the density of states, per eV and atom and averaged over about 0.1 eV, is highest (0.56) at −0.60 eV. It stays above half of that from −2.28 to +1.48 eV, which reaches beyond those 1.5 eV. Within 1.5 eV of the Fermi level it is lowest (0.24) at the upper end of that range."]}, "run_times": {"this_property": ["Our DFT code, r²SCAN single point with density of states, 2 runs (10 atoms, 256 k-points, 1,350-point k-mesh for the density of states): 34 to 47 s each on 16 vCPUs (AMD EPYC).", "Of these, the runs added for the analysis of the shells (methods run: r²SCAN) used 13 vCPU-minutes.", "Of these, the runs added for the analysis of the Fermi level (methods run: r²SCAN) used 9.1 vCPU-minutes.", "A calculation may also rest on runs that weren't added for it."]}}